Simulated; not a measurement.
{"material": "amorphous Ga₇₄Al₂₆ oxide", "nominal_atomic_percent": {"Al": 10.4, "Ga": 29.6, "O": 60.0}, "how_its_cells_were_made": "The learned potential PET-MAD-S 1.6 cooled 6 melts of about 100 atoms (starting temperature 3100 to 3400 K) at 67 to 75 K/ps, with its pressure corrected to DFT's, to 45% of their starting temperature, and then to 300 K in a few ps. VASP, in r²SCAN+rVV10 without spin, then relaxed each glass's atoms and volume at 0 K. Springs kept the hot anions from pairing. So fast a quench leaves more disorder than a real glass has, and the composition may really crystallise or unmix.", "cell": "Number 2 of 6. One cell's values scatter about the glass's.", "atoms_in_the_cell": {"Al": 11, "Ga": 29, "O": 60}, "structure": {"method": "A learned potential's quench, last relaxed in r²SCAN+rVV10 by our DFT code.", "cubic_cell_side_angstrom": 10.447, "positions_angstrom": {"Al": [[6.91, 1.9, 4.74], [1.63, 1.07, 9.79], [3.96, 6.69, 0.75], [3.78, 9.42, 0.71], [6.18, 9.95, 8.37], [1.46, 8.0, 2.33], [6.45, 4.8, 10.43], [8.34, 9.77, 6.01], [0.2, 8.22, 7.61], [2.83, 8.79, 8.57], [1.25, 0.6, 6.52]], "Ga": [[7.87, 8.03, 9.29], [0.04, 4.09, 3.28], [2.33, 8.08, 5.74], [2.49, 10.36, 3.76], [8.77, 8.69, 2.95], [7.08, 2.81, 8.41], [9.27, 0.39, 8.86], [10.04, 1.04, 1.39], [3.4, 4.28, 8.25], [9.4, 6.2, 1.23], [7.98, 3.09, 2.32], [6.41, 7.58, 1.57], [6.8, 0.54, 1.6], [5.64, 4.37, 6.17], [10.01, 1.05, 4.32], [8.51, 4.36, 5.62], [2.78, 5.7, 3.6], [7.05, 7.18, 4.78], [9.2, 5.5, 8.7], [5.1, 7.17, 7.39], [3.87, 2.3, 5.13], [1.13, 5.29, 6.13], [4.69, 2.07, 10.4], [5.08, 9.73, 5.82], [1.6, 6.33, 9.94], [0.05, 2.88, 7.53], [2.39, 2.73, 2.1], [4.09, 1.38, 7.74], [5.13, 4.06, 2.62]], "O": [[9.58, 9.73, 7.28], [4.3, 3.14, 6.93], [4.21, 5.65, 2.47], [2.87, 1.72, 3.61], [2.01, 7.38, 3.9], [2.15, 6.84, 1.21], [7.41, 6.97, 3.01], [2.74, 5.06, 5.29], [6.66, 4.2, 1.64], [0.77, 7.11, 6.34], [7.73, 9.88, 9.39], [10.43, 0.15, 10.24], [5.63, 6.26, 0.35], [9.24, 4.59, 2.04], [5.11, 0.38, 0.68], [2.87, 1.25, 6.31], [5.36, 1.08, 5.26], [5.89, 1.28, 8.58], [1.75, 4.35, 2.7], [7.04, 3.12, 6.52], [3.51, 9.34, 4.89], [4.41, 9.91, 7.7], [6.8, 9.88, 6.73], [8.3, 0.76, 5.01], [8.0, 3.29, 4.2], [0.96, 10.3, 4.82], [1.32, 1.91, 0.89], [9.54, 4.49, 7.22], [9.11, 7.27, 8.16], [10.24, 2.29, 2.97], [7.13, 5.6, 5.69], [2.34, 9.56, 2.08], [10.36, 5.57, 10.15], [9.78, 10.26, 2.78], [8.83, 2.12, 8.42], [8.28, 1.7, 1.04], [1.22, 7.86, 9.04], [5.57, 7.83, 5.65], [3.75, 8.03, 9.94], [7.32, 9.28, 1.9], [6.17, 8.09, 8.58], [4.1, 2.97, 1.5], [0.17, 1.99, 5.9], [1.66, 9.4, 7.17], [8.46, 8.46, 4.84], [10.2, 4.88, 4.87], [8.02, 7.1, 0.4], [2.76, 10.2, 9.83], [10.15, 7.6, 2.2], [7.72, 4.63, 9.23], [3.22, 2.23, 9.23], [1.56, 4.23, 7.65], [5.08, 3.65, 4.44], [3.33, 7.55, 7.25], [3.12, 5.32, 9.79], [0.9, 1.35, 8.2], [4.99, 5.37, 7.58], [4.68, 8.22, 1.74], [5.65, 3.45, 9.64], [6.56, 1.75, 2.95]]}}, "density": {"method": "The volume that VASP's r²SCAN+rVV10 gave after the learned potential's quench.", "known_error": "It was 4% from the measured density (root mean square) in 45 oxide glasses and dense films.", "g_per_cm3": 4.78}, "thermal_conductivity": {"method": "Calculated by the harmonic theory of Allen and Feldman, in r²SCAN+rVV10 without spin, by our plane-wave PAW DFT code. That relaxed the cell's atoms again at its volume, to 0.003 eV/Å, and found its force constants by perturbation theory, at 500 eV and Γ. They were interpolated to 4×4×4 wavevectors, with the long-ranged forces of the Born charges. A mode's diffusivity sums its couplings to the others by the heat flux, and we gave that sum's delta function a Gaussian's standard deviation of 1.3 meV, which is four spacings of the lower half of the modes. The modes have Bose–Einstein statistics, and the structure is frozen at every temperature. Anharmonicity, the long free paths of sound waves, any electrons' heat and a film's interfaces are left out.", "known_error": "It usually reads low, and it failed its check on films. For about 55 bulk oxide glasses at room temperature, it gave a median 0.8 of the measured value, and 0.65 to 1.1 for eight in ten. About a quarter of those were measured as diffusivities, which we multiplied by our own heat capacities. For 19 oxide and nitride films the median was 0.8 too, but that range was 0.5 to 1.6, and it predicted the changes between one laboratory's films no better than assuming none. In–Zn and In–Ga–Zn oxides read 0.45 to 0.75, and no oxide of Hf or Zr could be checked. Other temperatures are nearly unchecked, and the cold values can be much lower still, as Si₃N₄'s was at 100 K.", "cautions": ["Some of these results are doubtful; see the notes after them."], "at_300_k_w_per_m_k": 0.933, "along_x_y_and_z_at_300_k_w_per_m_k": [0.993, 0.897, 0.908], "by_temperature_w_per_m_k": {"100 K": 0.462, "150 K": 0.646, "200 K": 0.775, "250 K": 0.867, "300 K": 0.933, "400 K": 1.02, "500 K": 1.06, "600 K": 1.09}, "notes_on_the_results": {"cautions": ["In this cell, the Bragg reflections are near or over our limit for a glass, so there may be some crystalline order."]}}, "dielectric_response": {"method": "Perturbation theory in r²SCAN+rVV10 by our DFT code, on a shifted 2×2×2 mesh, with the ions' part from the harmonic modes at Γ. One soft mode can dominate that part in a cell.", "known_error": "These weren't themselves checked against measurements. In 356 oxide cells both constants were a median 2% above those of a method in VASP, whose static constant erred by about 25% against measured oxides. That one was 1.6 to 1.8 times too high for five of nine films with much La or Zr, and only 0.4 to 0.6 of the four highest measured constants, those of Nb₂O₅, SrTa₂O₆, LaLuO₃ and a bismuth borate.", "electronic_dielectric_constant": 3.37, "static_dielectric_constant": 10.8, "mean_born_charges_e": {"Al": 2.89, "Ga": 2.92, "O": -1.94}}, "run_times": ["r²SCAN+rVV10 relaxation, perturbation theory with a field and Allen–Feldman sums in our DFT code (100 atoms): 454 s on 16 vCPUs (AMD EPYC)."]}